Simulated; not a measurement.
{"formula": "LaZrAs", "space_group": "I4/mmm", "property": "relaxed structure and formation energy", "method": {"name": "r²SCAN", "program": "dft", "known_error": "On compounds other than oxides and halides in our tests, it missed measured formation enthalpies by 0.06 eV per atom and volumes by 1.6% on average. Its competing phases and elements may have used any of our builds. Put on one zero, their energies agreed within 0.13 meV per atom in nine of ten, but about one magnetic run in fifty ended in another state."}, "notes": ["A learned potential took the relaxation's first steps, and DFT finished it. No distortion of lower symmetry was looked for, except any that an order of spins or orbitals brings, so the crystal may be unstable against one.", "The hull is built from a list of measured and predicted phases of these elements, in the same method. Most of those were relaxed by a learned potential and then loosely by DFT, which in a few left the potential's cell as it was.", "In our tests the cohesive energies of 22 transition metals missed by 0.4 eV per atom on average, and a compound carries its elements' errors in proportion.", "The states at the Fermi level are averaged over about 0.1 eV.", "Our list of phases has no other structure of this formula, so none was compared.", "r²SCAN can give a metal moments that are too large, or that the real one lacks, and can choose the wrong order."], "caution": "Some of these results are doubtful; see the notes after them.", "structure": {"cell": {"a": 4.192, "c": 17.039}, "sites": [["La", "4e", 0, 0, 0.1771], ["Zr", "4c", 0, 0.5, 0], ["As", "4e", 0, 0, 0.3817]], "relaxed_in": "r²SCAN", "before_relaxation": {"source": "a calculated one from the Alexandria database", "space_group": "I4/mmm", "cell": {"a": 4.211, "c": 16.87}, "sites": [["La", "4e", 0, 0, 0.1764], ["Zr", "4c", 0, 0.5, 0], ["As", "4e", 0, 0, 0.3799]]}}, "values": {"formation_energy_eV_per_atom": -1.132, "energy_above_hull_meV_per_atom": 93, "cohesive_energy_eV_per_atom": 5.3, "band_gap_eV": 0.0, "states_at_fermi_level_per_eV_per_atom": 0.55, "unenhanced_sommerfeld_coefficient_mJ_per_K2_per_mol_of_atoms": 1.3, "density_g_per_cm3": 6.77, "volume_Å3_per_atom": 24.95, "magnetic_order": "antiferromagnetic", "kind_of_order_is_decided_in_this_method": false, "net_moment_μB_per_formula_unit": 0.0, "dimensions_of_bonding": 3, "is_polar": false, "nearest_neighbours_Å": {"Zr–As": 2.91, "La–As": 3.13}, "neighbours": {"La": "5 As (4 at 3.13 and 1 at 3.49 Å), 4 Zr at 3.67 Å and 4 La at 3.87 Å", "Zr": "4 As at 2.91 Å, 4 Zr at 2.96 Å and 4 La at 3.67 Å", "As": "4 Zr at 2.91 Å and 5 La (4 at 3.13 and 1 at 3.49 Å)"}, "lowest_mixture_of_other_formulas": [{"formula": "LaAs", "space_group": "Fm-3m", "share_of_atoms": 0.667, "formation_energy_eV_per_atom": -1.838, "structure_is_from": "the Materials Project"}, {"formula": "Zr", "share_of_atoms": 0.333}], "energy_above_that_mixture_meV_per_atom": 93}, "notes_on_the_results": {"notes": ["Through its 5 As, La shares edges with 8 La and 4 Zr, and corners with 4 La (La–As–La 143°) and 12 Zr. Through its 4 As, Zr shares edges with 4 La and 6 Zr, and corners with 12 La.", "The formation energy is relative to double hcp La, ω-Zr (lower in r²SCAN than its usual form) and black As (not its usual form).", "The magnetic order is undecided, since the lowest states are too close to rank with confidence."]}, "run_times": {"relaxation_and_ground_state": ["The learned potential PET-MAD, first guess at the structure, which DFT may not use (6 atoms): 11 s on 4 vCPUs (AMD EPYC).", "r²SCAN single point, 9 runs: from 8 s (6 atoms, 400 k-points, light settings) to 47 s (6 atoms, 400 k-points, spin-polarised, light settings) on 4 vCPUs (Intel Xeon), summing to 3.6 min.", "r²SCAN single point, 5 runs (12 atoms, spin-polarised): from 19 s (200 k-points, light settings) to 54 s (288 k-points, light settings) on 16 vCPUs (Intel Xeon), summing to 2.6 min.", "r²SCAN relaxation (6 atoms, 243 k-points, spin-polarised, 5 steps): 22 s on 16 vCPUs (Intel Xeon).", "r²SCAN single point with band energies (12 atoms, 288 k-points, bands at 100 k-points, spin-polarised): 49 s on 16 vCPUs (Intel Xeon).", "Together these used 75 vCPU-minutes."]}}